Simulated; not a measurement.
{"formula": "Sr5TeSe4", "space_group": "I4/m", "property": "refractive index and optical absorption", "method": {"name": "r²SCAN+rVV10 by independent particles, moved to HSE06's gap, without excitons, local fields, phonons or spin–orbit coupling", "program": "dft", "known_error": "In our tests on 54 crystals with direct gaps over 1.2 eV, it missed the refractive index measured below the gap by 3% on average, while Abbe numbers were about a quarter too high, and absorption near the edge was often only half the measured."}, "notes": ["If p, d or f levels of Te form a band edge, spin–orbit coupling mixes them, which can brighten a weak or forbidden transition, though not one that parity forbids, and can shrink the spread between polarisations.", "The onsets share the error of HSE06's gap. In our tests on 150 semiconductors to which it gave 1 to 4 eV, HSE06 missed the measured gap by 0.3 eV on average, and was up to about 1 eV too narrow in ionic ones.", "Coordinates of k are in the reciprocal axes of the conventional cell.", "The remaining notes are on the crystal's structure and ground state.", "The gap in r²SCAN+rVV10 is typically 20 to 30% too narrow, by our tests.", "With spin–orbit coupling a gap in r²SCAN+rVV10 is usually too narrow, so it needn't be nearer the real one than the gap without."], "caution": "Some of these results are doubtful; see the notes after them.", "structure": {"cell": {"a": 10.001, "c": 6.344}, "sites": [["Sr", "2a", 0, 0, 0], ["Sr", "8h", 0.1907, 0.3953, 0], ["Te", "2b", 0, 0, 0.5], ["Se", "8h", 0.1025, 0.6991, 0]], "relaxed_in": "r²SCAN+rVV10", "starting_structure": "a calculated one from the Alexandria database"}, "values": {"refractive_index_at_long_wavelengths": 2.21, "electronic_permittivity": 4.88, "refractive_index_at_589_nm": 2.33, "birefringence_at_long_wavelengths": 0.0, "birefringence_at_589_nm": 0.0, "abbe_number": 13, "onset_of_direct_absorption_at_1_per_μm_eV": 3.43, "onset_above_band_gap_eV": 0.54, "onset_of_direct_absorption_at_10_per_μm_eV": 3.69, "direct_absorption_at_589_nm_per_μm": 0, "efficiency_of_an_ideal_solar_cell_0.5_μm_thick_by_direct_absorption_percent": 1.7}, "ground_state": {"method": "r²SCAN+rVV10", "program": "dft", "energy_above_hull_meV_per_atom": 18, "magnetic_order": "none"}, "notes_on_the_results": {"notes": ["Every transition is moved up by 0.46 eV, which makes the least direct gap 3.23 eV, as in HSE06. The band gap in HSE06 is 2.89 eV, and without phonons nothing is absorbed between the two.", "The transition across r²SCAN+rVV10's least direct gap, at a point near k = (0.5, 0.38, 0), is weak: its Kane energy 2|p|²/m is 0.32 eV, as a mean over polarisations (0.48 across c and 0.00 along c). The first transition at that point whose mean Kane energy is 1 eV or more lies 0.35 eV higher.", "Some polarisation reaches 1 per μm at 3.38 eV, and at 3.53 eV all of them do, a spread of 0.15 eV. By axis, it is first reached at 3.38 eV across c and 3.53 eV along c.", "Up to 10 eV, the mean ε₂, smoothed, has peaks of 7.6 at 6.4 eV and 7.1 at 7.3 eV.", "Sunlight (AM1.5G) offers 2.5 mA/cm² above the band gap of 2.89 eV, of which a film 500 nm thick on a mirror, with no reflection at its front, absorbs 0.7 by direct transitions. With only the radiative loss of a perfect absorber with that gap, a film's efficiency would be 1.7%. With so indirect a gap a real film also absorbs with a phonon's help, as silicon does, and could be far more efficient.", "Spin–orbit coupling, which is left out, narrows the least direct gap by 0.16 eV, and may move the onsets by as much."]}, "run_times": {"this_property": ["HSE06 single point with band energies (10 atoms, 45 k-points, bands at 3 k-points): 26 s on 16 vCPUs (AMD EPYC).", "r²SCAN+rVV10 single point with independent-particle optics, 2 runs (10 atoms, 48 k-points): 25 s (1 k-point for the optics, 49 empty bands) and 3.9 min (81 empty bands) on 4 vCPUs (AMD EPYC).", "Together these used 24 vCPU-minutes."]}}